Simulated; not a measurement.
{"material": "amorphous Si₅₆Al₂₉B₁₅ oxynitride with 50% N", "family": "silicate glasses and oxynitrides", "design": {"base": "Si", "second": "B", "second_percent": 15, "third": "Al", "third_percent": 29, "fourth": null, "fourth_percent": 0, "nitrogen": 50}, "nominal_atomic_percent": {"Al": 11.96, "B": 6.19, "N": 29.37, "O": 29.37, "Si": 23.1}, "method": "The learned potential PET-MAD-S 1.6 cooled 6 melts of about 101 atoms (starting temperature 3700 to 4300 K) at 100 to 120 K/ps, with its pressure corrected to DFT's, to 45% of their starting temperature, and then to 300 K in a few ps. r²SCAN+rVV10 then relaxed each glass's atoms and volume at 0 K. Springs kept the hot anions from pairing. So fast a quench leaves more disorder than a real glass has, and the composition may really crystallise or unmix. VASP then calculated the cells in r²SCAN+rVV10 at one k-point, without spin. A cell counts as relaxed if no force is over 0.15 eV/Å. A learned potential proposes how the ions follow a strain or a field, and directions in which it slides are pinned. That can leave one cell's modulus a fifth too high. The moduli are Voigt's averages, an upper bound. Neighbours are counted within 1.32 times the cation's usual distance to its three nearest anions, and their means are over the cations. The mean bond length averages each kind of bond's median. The formation energy is from the elements' crystals and molecules, whose runs had their own cutoff and k-meshes, with no correction. The electrons' responses are plain r²SCAN's. The spectrum is of independent electrons on a finer mesh, with the empty bands raised by HSE06's shift. Tauc's line is fitted where α is 30,000 to 200,000 per cm, and no gap is given where it ends well below the cells' lowest transitions. The index is at 633 nm, from ε∞ in a finite field, with that spectrum's dispersion.", "check_against_measurements": {"summary": "Against measurements on dense films and bulk glasses of oxides and oxynitrides, this method's mean error, and its root-mean-square error in a change, were: density 1% low and 5% (45 cases); Young's modulus 18% low and 21% (29 cases); index 1% high and 3% (34 cases); dielectric constant κ 3% low and 37% (76 cases); Tauc gap 13% low and 23% (31 cases, and 1 with no value). Over amorphous materials of all sorts, they were 1% high and 2% for 50 bond lengths, and 1% high and 13% for 53 coordination numbers. No formation energy or thermal conductivity was compared.", "properties": {"density": {"bar": "met", "least_change_taken_as_resolved": "12%"}, "Young's modulus": {"bar": "missed, with an error in a change of 21% (23% among films), against a bar of 11% and 64% for predicting no change", "least_change_taken_as_resolved": "26%"}, "refractive index": {"bar": "missed, with an error in a change of 4.1% among films, against a bar of 3.5% and 19% for predicting no change", "least_change_taken_as_resolved": "7%"}, "dielectric constant κ": {"bar": "missed, with an error in a change of 37% (45% among films), against a bar of 15% and 90% for predicting no change", "least_change_taken_as_resolved": "45%"}, "Tauc gap": {"bar": "missed, with an error in a change of 23%, against a bar of 9% and 39% for predicting no change", "least_change_taken_as_resolved": "26%"}, "mean bond length": {"bar": "missed, with an error in a change of 2.7% among films, against a bar of 2% and 22% for predicting no change", "least_change_taken_as_resolved": "4%"}, "mean coordination number": {"bar": "missed, with an error in a change of 13% (15% among films), against a bar of 10% and 69% for predicting no change", "least_change_taken_as_resolved": "17%"}}}, "density_g_per_cm3": {"mean": 2.801, "standard_error": 0.021, "cells": 6}, "youngs_modulus_gpa": {"mean": 158.87, "standard_error": 3.711, "cells": 6}, "refractive_index": {"mean": 1.805, "standard_error": 0.005, "cells": 4}, "static_dielectric_constant": {"mean": 7.334, "standard_error": 0.106, "cells": 4}, "tauc_gap_ev": {"mean": 5.372, "standard_error": 0.052, "cells": 4}, "mean_coordination": {"mean": 3.932, "standard_error": 0.01, "cells": 6}, "mean_bond_length_angstrom": {"mean": 1.712, "standard_error": 0.002, "cells": 6}, "formation_energy_ev_per_atom": {"mean": -1.964, "standard_error": 0.004, "cells": 6}, "reuss_lower_bound_on_youngs_modulus_gpa": 149.048, "neighbours": {"Al": {"N": {"number": 2.139, "median_distance_angstrom": 1.88}, "O": {"number": 2.139, "median_distance_angstrom": 1.819}}, "B": {"N": {"number": 1.973, "median_distance_angstrom": 1.456}, "O": {"number": 1.027, "median_distance_angstrom": 1.386}}, "N": {"Al": {"number": 0.87, "median_distance_angstrom": 1.88}, "B": {"number": 0.412, "median_distance_angstrom": 1.456}, "Si": {"number": 1.881, "median_distance_angstrom": 1.731}}, "O": {"Al": {"number": 0.865, "median_distance_angstrom": 1.819}, "B": {"number": 0.213, "median_distance_angstrom": 1.386}, "Si": {"number": 1.275, "median_distance_angstrom": 1.635}}, "Si": {"N": {"number": 2.379, "median_distance_angstrom": 1.731}, "O": {"number": 1.621, "median_distance_angstrom": 1.635}}}, "spectrum": {"note": "Near and below the gap it includes the defect states that so fast a quench leaves.", "photon_energy_ev": [4.4, 4.9, 5.4, 5.9, 6.4, 6.9, 7.4, 7.9, 8.4], "epsilon_2": [0.003, 0.015, 0.067, 0.178, 0.428, 0.817, 1.297, 1.78, 2.193]}, "notes_on_the_results": {"remarks": ["HSE06's highest filled and lowest empty levels at Γ, which may be a defect's, lie 4.81, 4.52, 4.47, 4.85 eV apart in the cells. It puts the six levels on each side of the gap 0.93 eV further apart, on average, than r²SCAN does.", "Tauc's line is fitted to the cells' mean r²SCAN spectrum of independent electrons, raised by that much, where α is 30,000 to 200,000 cm⁻¹. α first reaches 10,000 cm⁻¹ at 5.45 eV and 100,000 cm⁻¹ at 6.75 eV.", "The cells' own indices are 1.817, 1.809, 1.798, 1.798, and those cells' mean density is 2.829 g/cm³."]}, "run_times": ["melt and quench on the learned potential PET-MAD-S 1.6 (with VASP's single points, to correct its pressure), 6 runs (97 to 102 atoms): 5,002 to 5,766 s each on 4 vCPUs (AMD EPYC).", "r²SCAN+rVV10 relaxation in VASP, 6 runs (97 to 102 atoms): 168 to 263 s each on 16 vCPUs (AMD EPYC, Intel Xeon).", "r²SCAN response to a field in VASP, 4 runs (99 to 102 atoms): 869 to 1,236 s each on 16 vCPUs (AMD EPYC).", "r²SCAN+rVV10 force constants in VASP, 4 runs (99 to 102 atoms): 405 to 731 s each on 16 vCPUs (AMD EPYC).", "r²SCAN+rVV10 elastic constants in VASP, 6 runs (97 to 102 atoms): 493 to 958 s each on 16 vCPUs (AMD EPYC).", "HSE06 levels in VASP, 4 runs (99 to 102 atoms): 78 to 123 s each on 16 vCPUs (AMD EPYC).", "r²SCAN optical spectrum in VASP, 4 runs (99 to 102 atoms): 383 to 590 s each on 16 vCPUs (AMD EPYC)."]}